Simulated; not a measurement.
{"formula": "Rb2NpI5Cl", "space_group": "I4mm", "property": "band gap", "method": {"name": "HSE06, without phonons or spin–orbit coupling", "program": "dft", "known_error": "We have no test on such magnets, and in our tests on four magnetic dioxides of actinides HSE06 missed the measured gap by 0.3 eV on average."}, "notes": ["Whether the gap is direct is judged in the zone of the magnetic cell, which is twice as large as the crystal's primitive cell and folds its bands.", "HSE06 with spin–orbit coupling isn't set up here for magnets.", "Spin–orbit coupling, which is left out, splits a partly filled f shell, and may change this gap markedly.", "The remaining notes are on the crystal's structure and ground state.", "A partly filled 5f shell has several states in r²SCAN, and a calculation can end in one that is up to 0.1 eV per atom above the lowest, with another gap and another ranking of the magnetic orders.", "The ground state's moments on neptunium are the spins alone, without the orbital moments that spin–orbit coupling brings. The real moments on neptunium, and their order, may be quite different, or they may vanish.", "r²SCAN puts the filled 5f levels of neptunium too high and the empty ones too low, so the real gap may be much wider than r²SCAN's, as it was by 1.5 to 2 eV in our tests of three dioxides.", "r²SCAN+rVV10 can choose the wrong magnetic order, or give one to a crystal that really has none."], "caution": "Some of these results are doubtful; see the notes after them.", "structure": {"cell": {"a": 8.351, "c": 10.965}, "sites": [["Rb", "4b", 0, 0.5, 0], ["Np", "2a", 0, 0, 0.243], ["I", "2a", 0, 0, 0.5121], ["I", "8c", 0.2536, 0.2536, 0.2526], ["Cl", "2a", 0, 0, 0.0094]], "relaxed_in": "r²SCAN+rVV10", "starting_structure": "a calculated one from the Alexandria database"}, "values": {"band_gap_eV": 2.16, "gap_type": "indirect", "least_direct_gap_eV": 2.22, "band_gap_with_spin_orbit_eV": null}, "ground_state": {"method": "r²SCAN+rVV10", "program": "dft", "energy_above_hull_meV_per_atom": 27, "band_gap_eV": 1.38, "magnetic_order": "antiferromagnetic"}, "notes_on_the_results": {"notes": ["HSE06's state is the lower of two that were found with the d or f orbitals filled differently, by 64 meV per atom.", "The remaining notes are on the crystal's structure and ground state.", "The spins lie 8.0 Å or more apart and hardly couple, so they would be paramagnetic at all but the lowest temperatures."]}, "run_times": {"this_property": ["HSE06 single point with band energies, 2 runs (18 atoms, 18 k-points, bands at 6 k-points, spin-polarised): 11 to 12 min each on 32 vCPUs (Intel Xeon).", "PBEsol+U single point, 2 runs (18 atoms, 4 k-points, spin-polarised): 36 to 39 s each on 4 vCPUs (Intel Xeon).", "PBEsol+U search for the lowest filling of the orbitals (18 atoms, 4 k-points, spin-polarised, light settings): 10 min on 16 vCPUs (Intel Xeon).", "Together these used 15 vCPU-hours."]}}